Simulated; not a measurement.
{"formula": "SrMg2Cd4", "space_group": "I4/mmm", "property": "plasma frequency and Fermi velocity", "method": {"name": "r²SCAN", "program": "The DFT code and BoltzTraP2 26.3.1", "known_error": "In our tests on 28 metals, its plasma frequencies missed the measured ones by 13% in the median and were mostly too high, most of all in the magnets Fe and FeSn, at 1.7 and 2.6 times the measured."}, "notes": ["BoltzTraP2 interpolated the bands from 780 irreducible k-points. The sums over the Fermi surface are at 300 K, without spin–orbit coupling. The plasma frequency is Drude's, unscreened. All electrons are taken to have one mean free path λ, which isn't calculated. Correlations that make electrons heavier are left out."], "values": {"plasma_frequency_eV": 4.95, "rms_fermi_velocity_1e5_m_per_s": 9.33, "resistivity_times_mean_free_path_1e-16_ohm_m2": 19.4, "lowest_plasma_frequency_eV": 4.76, "highest_plasma_frequency_eV": 5.31, "resistivity_times_mean_free_path_along_best_axis_1e-16_ohm_m2": 17.6, "resistivity_times_mean_free_path_along_worst_axis_1e-16_ohm_m2": 20.5}, "structure": {"cell": {"a": 7.544, "c": 5.876}, "sites": [["Sr", "2a", 0, 0, 0], ["Mg", "4d", 0, 0.5, 0.25], ["Cd", "8h", 0.3088, 0.3088, 0]], "relaxed_in": "r²SCAN", "starting_structure": "a calculated one from the Open Quantum Materials Database"}, "ground_state": {"method": "r²SCAN", "program": "dft", "energy_above_hull_meV_per_atom": 0, "magnetic_order": "none"}, "notes_on_the_results": {"notes": ["The plasma frequency is 4.76 eV in the ab plane and 5.31 along c, with a root mean square of 4.95. On their own k-mesh, these sums have 0.26 states per eV and atom at the Fermi level.", "The resistivity times λ is 20.5 × 10⁻¹⁶ Ω m² in the ab plane and 17.6 along c, with a harmonic mean of 19.4."]}, "run_times": {"this_property": ["r²SCAN single point with band energies, 2 runs (7 atoms, 256 k-points): 17 s (bands at 59 k-points) and 24 s (bands at 126 k-points) on 4 vCPUs (Intel Xeon).", "r²SCAN single point with band energies, 5 runs (7 atoms, 256 k-points): from 7 s to 17 s (both of those: bands at 320 k-points) on 16 vCPUs, summing to 49 s.", "BoltzTraP2, band interpolation and Boltzmann transport, 4 runs (7 atoms, 4 bands): from 10 s (59 irreducible k-points) to 12 s (780 irreducible k-points) on 4 vCPUs, summing to 45 s.", "Together these used 19 vCPU-minutes."]}}